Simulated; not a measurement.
{"film": "amorphous In–Zn oxide (In:Zn = 1:5)", "defect": "an oxygen vacancy", "series": "Oxygen vacancies in amorphous In–Zn oxide (In:Zn = 1:5), from site to site", "method": "Plane-wave PAW DFT in our DFT code, at the one k-point (¼, ¼, ¼) and at the film's own fixed lattice. r²SCAN found the structures, with the middle of a smooth cutoff at 330 eV in the searches and then at 540 eV. HSE06, DD-PBE0 and HISS are single points at those structures, at 510 eV. DD-PBE0 has 1/ε∞ = 0.253 of exact exchange, by the film's calculated ε∞, and HISS is a double range-separated hybrid. An even number of electrons was relaxed without spin, and then tested for a lower magnetic state in r²SCAN, but in the hybrids only at saddles with a narrow gap. \"HSE06, relaxed\" is no single point, but has each structure converged again in HSE06. At each charge DFT relaxed starting structures about the site, and for a full shell that stayed there a learned potential proposed more. The lowest form at the site was taken, which needn't be the lowest in the cell. Where hops were searched, it then settled, step by step, into any lower minimum that it reaches with its electrons kept, either over less than 0.2 eV or, if that minimum is no hop away, by a way no higher than its lowest hop. Values are for the settled form unless they say otherwise. A vacancy lies at that O site of the perfect film which is left over when all O are matched to those by the least movement, so it can move while trapped electrons stay on some of the same metals. An ionised one often settles at another site, and its main level then includes that move. Annealing, which wasn't done, would let an ionised one find lower sites and the glass close up further about it, and so raise its levels. A formation energy has the Fermi level at the conduction edge, counts O from ½O₂ and H from ½H₂ at rest, and has Kumagai and Oba's correction for a charge's images. A level (q/q′) is the Fermi level at which those charges tie. Levels are counted from the same method's conduction edge in the perfect cell, with its atoms at rest, so a negative one is in the gap and a positive one in the band. That edge is at Γ, from a 2×2×2 mesh. Electrons that spread over more than a quarter of the atoms are the band's, and give no value. Atoms' shares and charges, lengths and harmonic wavenumbers are r²SCAN's. A free energy adds the ideal gas and three modes for each atom that comes or goes, and no other change in the film's vibrations or edges. To see whether the glass itself had relaxed, each full shell's form was undone, with any missing O put back in the best of up to 25 holes. A form one hop away wasn't, and may include such a gain. It's the end of one of the lowest few hops, and others may end lower. In, Ga and Zn count as bonded to O within 2.65, 2.35 and 2.5 Å, and to H within 2.45, 2.2 and 2.25. A bond to O is broken or made if it passes that by 0.15 Å on both sides. Coordinates are in Å from the O, the vacant site, the H or the middle of two H.", "film's_making": "The film is modelled by 6 cubic, periodic and stoichiometric cells of 150 atoms, with no surface and no hydrogen of their own. A learned potential cooled each from a melt, at 30 K/ps from 1,900 to 700 K, at no pressure. Most compositions were cooled more slowly, but those like this one then tend to crystallise. 2 more of this film's cells were dropped for beginning to crystallise. r²SCAN relaxed the cells to zero pressure, though a cube keeps a shear stress of about 1 GPa, and aged them: it put a vacancy (neutral, and +2) or a proton at each O, or a hydride beside each metal atom, relaxed, undid that and relaxed again, and kept any form that was over 0.04 eV lower with no O–O or metal–metal bond. A wider search can still find lower ones. A sputtered or ALD film isn't made so, and its structure may differ.", "known_errors": "At 34 sites r²SCAN's search was repeated with twice the effort and another seed. Of their 60 forms, 49 kept their energy within 0.05 eV. Seven came out lower, by up to 0.4 eV (about 30% of r²SCAN's gap), and four higher, by up to 0.75. Forms in five compositions were relaxed again in cells eight times as large, in r²SCAN at the lower cutoff and with no new search. Some bare vacancies then gave their electrons to the band, and fell by 0.4 to 1.5 eV (30% of r²SCAN's gap or more), so the small cell can hold forms that a film wouldn't. They were all three neutral ones whose filled level lay within 0.3 eV of the conduction edge, three of 13 from there to 0.7, and seven of nine at +1 within 0.6, but none of 13 deeper forms. With electrons kept at the defect, 39 levels moved by 0.05 eV (root mean square; 4% of that gap), and 81 formation energies by 0.06, but 20 others, in which more than five atoms move over 0.5 Å, by 0.18 (15%). At the same structures, 16 r²SCAN levels differed in VASP by 0.04 eV, and 40 formation energies by 0.07 (root mean squares; 3 and 5% of the gap). From each method's conduction edge, 29 levels lay on average 0.57 eV higher in r²SCAN than in the RPA with G₀W₀'s edge, and 0.40 higher in HSE06 (19 and 14% of G₀W₀'s gap). DD-PBE0's and HISS's differed from the RPA's by 2 and 5% of it (root mean squares), though their gaps are 17% wider. Where the ionised vacancy barely stays at its site, how far it settles depends on the search. ", "lab_check": "We found no measured thermodynamic level or formation energy of this defect in an amorphous film, so those and their trends with composition are unchecked. In crystalline ZnO, each method makes the vacancy deep, with no stable +1 charge, as is observed. Its filled level's depth there was 32% (1.0 eV) less than its absorption peak's energy in HSE06, which misses our bar of 0.8 eV, and 9 to 11% less in DD-PBE0 and HISS. With no bar set, 53 neutral vacancies' filled levels in amorphous InGaZnO₄ were compared with the mean optical depths of states in two sorts of transistor, which were put down to vacancies only by comparison with DFT. On average HSE06's were 17 and 31% too shallow, DD-PBE0's 36 and 13% too deep, and HISS's within 15%. HSE06's gap of amorphous InGaZnO₄ is 21% under measured ones, and DD-PBE0's and HISS's are 8 to 9% over.", "cell": {"atoms": "In12 Zn60 O78", "side_Å": 12.24, "film's_density_g/cm³": 5.92}, "site": "cell 3, site 88 (InZn3), an O that was chosen at random, apart from its cell's others", "that_O_in_the_perfect_film": {"its_metals_(and_how_many_O_each_has)": "Zn at 1.88 Å (4 O), Zn at 1.98 Å (4 O), Zn at 2.12 Å (4 O), In at 2.30 Å (6 O)", "Bader_charge_e": -1.27, "electron's_potential_energy_over_the_mean_at_O_eV": -0.1, "atoms_within_3.5_Å_xyz": "O 0.00 0.00 0.00; Zn 1.32 0.40 1.27; Zn 0.41 0.26 -1.92; Zn -1.01 -1.75 0.65; In -1.97 1.18 0.10; O -1.64 1.02 -2.05; O -2.68 -0.77 0.67; O 0.37 -2.87 0.04; O -0.70 3.02 -0.24; O -1.77 1.35 2.26; Zn 2.20 -2.49 0.57; O 0.95 -1.40 -2.93; O 1.51 2.32 2.01; Zn 0.03 -2.82 -1.95; O 3.27 0.68 0.83"}, "cell's_gap_eV": {"r²SCAN": 0.87, "HSE06": 1.99, "DD-PBE0": 2.71, "HISS": 2.87, "HSE06, relaxed": 2.01}, "calculated_static_permittivity_in_the_correction": 12.1, "charges": [{"charge": "+2", "starting_structures": "27, of which 9 went to another place or bonding", "has_settled_at_another_O_site": {"its_metals_(and_how_many_O_each_has)": "Zn at 1.88 Å (4 O), Zn at 1.94 Å (4 O), Zn at 2.02 Å (4 O), Zn at 2.03 Å (5 O)", "Bader_charge_e": -1.27, "electron's_potential_energy_over_the_mean_at_O_eV": -0.07}, "from_the_chosen_site_Å": 2.89, "film's_change": {"furthest_move": "O by 2.03 Å", "move_over_0.5_Å": "4 O and 5 Zn", "bonds_broken": "7 Zn–O", "bonds_made": "7 Zn–O"}, "atoms_within_3.5_Å_xyz": "Zn -1.52 1.05 0.16; O 0.23 2.01 -0.02; Zn 0.32 -1.99 -0.23; Zn 1.85 0.92 0.50; O 1.85 -1.06 0.26; O -1.67 0.20 2.06; O -2.13 0.27 -1.63; O 0.39 -1.65 -2.24; Zn -0.61 -0.08 -2.81; O -1.51 -2.66 -0.55; Zn -0.68 -1.21 3.02; O 0.67 1.42 -3.04; Zn -2.95 -1.42 -1.01", "formation_energy_eV": {"r²SCAN": 1.94, "HSE06": 2.15, "DD-PBE0": 2.79, "HISS": 3.14, "HSE06, relaxed": 2.18}, "of_which_the_images'_correction_in_r²SCAN_eV": 0.36, "formation_energy_at_the_chosen_site,_before_it_settles_eV": {"r²SCAN": 2.88, "HSE06": 3.18, "DD-PBE0": 3.83, "HISS": 4.34, "HSE06, relaxed": 3.22}}, {"charge": "+1", "starting_structures": "2, of which 1 gave electrons to the conduction band", "trapped_electrons": {"of_the_highest_filled_level": "Zn with 2 O has 20% (and gains 0.35 e), Zn with 3 O has 19% (and gains 0.29 e)", "closest_of_those_metals": "Zn–Zn at 2.48 Å, against 3.32 in the perfect film"}, "film's_change": {"furthest_move": "Zn by 1.10 Å", "move_over_0.5_Å": "2 Zn and 2 O", "bonds_broken": "2 Zn–O", "bonds_made": "1 Zn–O"}, "trapped_electrons'_Kohn–Sham_level_eV": {"r²SCAN": -0.72, "HSE06": -1.42, "DD-PBE0": -2.11, "HISS": -2.05, "HSE06, relaxed": -1.41}, "formation_energy_eV": {"r²SCAN": 3.88, "HSE06": 3.96, "DD-PBE0": 4.29, "HISS": 4.61, "HSE06, relaxed": 3.98}, "of_which_the_images'_correction_in_r²SCAN_eV": 0.14}, {"charge": "0", "starting_structures": "32, of which 8 gave electrons to the conduction band", "trapped_electrons": {"of_the_highest_filled_level": "Zn with 2 O has 20% (and gains 0.61 e), Zn with 2 O has 18% (and gains 0.51 e)", "closest_of_those_metals": "Zn–Zn at 2.36 Å, against 3.32 in the perfect film"}, "film's_change": {"furthest_move": "Zn by 0.82 Å", "move_over_0.5_Å": "2 Zn and 1 O", "bonds_broken": "2 Zn–O"}, "atoms_within_3.5_Å_xyz": "Zn 1.41 0.69 0.50; Zn 1.09 0.15 -1.78; Zn -1.11 -1.93 0.69; In -2.20 1.35 0.08; O -2.53 -0.72 0.58; O 0.40 -2.75 0.04; O -0.69 2.92 -0.29; O 1.41 2.14 1.85; O -1.84 1.38 2.22; O -2.16 1.23 -2.03; Zn 2.24 -2.39 0.59; Zn 0.09 -2.78 -1.97; O 1.12 -1.44 -2.93", "trapped_electrons'_Kohn–Sham_level_eV": {"r²SCAN": -0.76, "HSE06": -1.44, "DD-PBE0": -2.13, "HISS": -2.0, "HSE06, relaxed": -1.42}, "formation_energy_eV": {"r²SCAN": 3.46, "HSE06": 3.2, "DD-PBE0": 3.21, "HISS": 3.39, "HSE06, relaxed": 3.19}}], "level_(+2/0)_from_the_conduction_edge_eV": {"r²SCAN": 0.76, "HSE06": 0.52, "DD-PBE0": 0.21, "HISS": 0.12, "HSE06, relaxed": 0.51}, "stable_charge_at_the_conduction_edge,_before_any_hop": {"r²SCAN": "+2", "HSE06": "+2", "DD-PBE0": "+2", "HISS": "+2", "HSE06, relaxed": "+2"}, "those_methods_agree_on_it": true, "levels_with_every_charge_at_the_chosen_site_eV": {"(+2/0)": {"r²SCAN": 0.29, "HSE06": 0.01, "DD-PBE0": -0.31, "HISS": -0.47, "HSE06, relaxed": -0.01}, "(+2/+1)": {"r²SCAN": 1.0, "HSE06": 0.78, "DD-PBE0": 0.46, "HISS": 0.27, "HSE06, relaxed": 0.76}, "(+1/0)": {"r²SCAN": -0.42, "HSE06": -0.76, "DD-PBE0": -1.08, "HISS": -1.22, "HSE06, relaxed": -0.78}}, "correlation_energy_U_there,_the_second_electron's_level_less_the_first's_eV": {"r²SCAN": -1.42, "HSE06": -1.54, "DD-PBE0": -1.55, "HISS": -1.49, "HSE06, relaxed": -1.54}, "notes": ["At charge +1, the program warns of unconfirmed_state in relaxed HSE06."], "note_on_the_runs": "A run of rough relaxations has up to four, with the time of all and the steps of the longest.", "run_times": ["rough r²SCAN relaxations of a search, in our DFT code, 42 runs (149 to 150 atoms): 36 to 1,474 s each on 4 vCPUs (AMD EPYC, Intel Xeon).", "relaxations with a learned potential, and not DFT, 2 runs (149 atoms): 5 to 6 s each on one shared H100.", "r²SCAN relaxation and single point, in our DFT code, 6 runs (149 to 150 atoms): 147 to 752 s each on 8 vCPUs (AMD EPYC, Intel Xeon).", "single points in HSE06, DD-PBE0, HISS, with the search for lower states, in our DFT code, 5 runs (149 to 150 atoms): 37 to 167 s each on one H100.", "HSE06 relaxation and single point, in our DFT code, 5 runs (149 to 150 atoms): 21 to 59 s each on one H100.", "the molecule O₂ in each method, in our DFT code (2 atoms): 44 s on one H200.", "r²SCAN force constants by finite differences, in our DFT code (150 atoms): 155 s on 8 vCPUs (AMD EPYC).", "single points in r²SCAN, HSE06, DD-PBE0, HISS, with the search for lower states, in our DFT code (150 atoms): 119 s on one H100.", "single points in HSE06, with the search for lower states, in our DFT code (150 atoms): 34 s on one H100."]}